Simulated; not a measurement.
{"formula": "Mn3PtN", "space_group": "Pm-3m", "property": "surface energy and work function", "of": {"face": "(1 1 1)", "terminations": ["half a plane of N, with Mn3Pt at 1.14 Å beneath it as cut", "half a plane of N, with Mn3Pt at 1.16 Å beneath it as cut"]}, "method": {"name": "r²SCAN on a slab", "program": "dft", "known_error": "In our r²SCAN tests on four faces of Fe and Ni, work functions were 0.25 to 1.0 eV too low, and Fe's mean surface energy matched measurement; other magnets' are untested."}, "notes": ["The slab was started in the crystal's magnetic order, and no other was tried at the face.", "The surface stress is rough: in our test on one face of a metal, it went from 0.8 to 1.9 N/m with the mesh and the thickness.", "The moments are sizes, for each element's outermost atoms, however deep those lie. Each is within a sphere whose radius is about 0.4 of its atom's shortest bond, so a change in that bond at the face changes the value by that alone.", "The cut leaves half of one plane on each side, and a face that ends in a whole plane can have very different values.", "The slab's two sides differ, so its energy and stress are their means, and any pair of numbers is in the order of the terminations.", "The slab is bare and stoichiometric. A learned potential (PET-OMat) chose its cut and starting positions, from which r²SCAN relaxed it, with its middle held. A reconstruction may have been missed, and no other thickness was tried.", "The values leave out spin–orbit coupling.", "The remaining notes are on the crystal's structure and ground state.", "r²SCAN can give a metal moments that are too large, or that the real one lacks, and can choose the wrong order.", "r²SCAN's large moments on Mn made several metals' volumes over 5% too large in our tests."], "caution": "The crystal's structure or ground state is in some doubt; see the notes after the results.", "structure": {"cell": {"a": 3.99}, "sites": [["Mn", "3c", 0, 0.5, 0.5], ["Pt", "1a", 0, 0, 0], ["N", "1b", 0.5, 0.5, 0.5]], "relaxed_in": "r²SCAN", "starting_structure": "a measured one from the Crystallography Open Database", "slab": {"atoms": 50, "thickness_A": 11.5, "surface_cell": {"a": 5.7, "b": 9.67, "gamma": 90.0}}}, "values": {"mean_surface_energy_J_per_m2": 1.8, "work_function_eV": [4.77, 4.8], "mean_tensile_surface_stress_averaged_over_directions_N_per_m": 1.0, "outer_atoms_move_out_from_slab_middle_A": [{"N": -0.17}, {"N": -0.17}], "moment_within_spheres_of_topmost_atoms_μB": [{"Mn": {"least": 3.05, "greatest": 3.59}}, {"Mn": {"least": 3.04, "greatest": 3.67}}], "their_moment_within_spheres_in_the_crystal_μB": [{"Mn": 3.31}, {"Mn": 3.31}]}, "ground_state": {"method": "r²SCAN", "program": "dft", "energy_above_hull_meV_per_atom": 0, "magnetic_order": "antiferromagnetic"}, "notes_on_the_results": {"notes": ["The cut breaks 21.8 Mn–Mn (2.77 to 2.85 Å), 21.8 Mn–Pt (2.77 to 2.85 Å) and 10.9 Mn–N (1.94 to 2.02 Å) bonds per nm², for the two new faces together.", "Another cut of this face gives 1.75 J/m², as the mean of its two sides.", "The remaining notes are on the crystal's structure and ground state.", "In its magnetic order, a distortion strains the crystal by up to 2.1% and shifts atoms by up to 0.03 Å, which is averaged out in the structure that is given."]}, "run_times": {"this_property": ["The learned potential PET-OMat, first guess at the structure, which DFT may not use (10 atoms): 13 s on 4 vCPUs (AMD EPYC).", "The learned potential PET-OMat, screening and relaxations of candidate slabs, 3 runs (at most 96 atoms): from 28 s (1 face) to 2.1 min (7 faces) on 16 vCPUs, summing to 3.4 min.", "r²SCAN relaxation in a fixed cell, 6 runs (spin-polarised, cell with vacuum): from 27 s (20 atoms, 81 k-points, 4 steps) to 4.2 min (50 atoms, 28 k-points, 6 steps) on 16 vCPUs (AMD EPYC), summing to 14 min.", "r²SCAN single point, 9 runs (spin-polarised): from 18 s (10 atoms, 1,764 k-points) to 4.8 min (50 atoms, 60 k-points, cell with vacuum) on 16 vCPUs (AMD EPYC), summing to 16 min.", "Together these used 8.8 vCPU-hours.", "These runs were for 6 cuts of its faces together."]}}